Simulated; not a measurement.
{"formula": "Ba2OsO5(OH)", "space_group": "Cm", "property": "altermagnetism and spin splitting", "method": {"name": "r²SCAN", "program": "dft", "known_error": "Its classing of a given order agreed with a second analysis for all 137 antiferromagnets in our tests, so it is as sure as the calculated order and structure."}, "notes": ["The values leave out spin–orbit coupling.", "The remaining notes are on the crystal's structure and ground state.", "The magnetic orders were compared without spin–orbit coupling, which is strong on Os, and can change which is lowest.", "r²SCAN can choose the wrong magnetic order, or give one to a crystal that really has none."], "caution": "The crystal's structure or ground state is in some doubt; see the notes after the results.", "structure": {"cell": {"a": 8.005, "b": 9.055, "c": 5.479, "beta": 133.03}, "sites": [["Ba", "4b", 0, 0.2367, 0], ["Os", "2a", 0.5013, 0, 0.5041], ["O", "2a", 0.1829, 0, 0.3986], ["O", "2a", 0.2842, 0, 0.0513], ["O", "2a", 0.6197, 0, 0.9236], ["O", "2a", 0.7565, 0, 0.5733], ["O", "4b", 0.4972, 0.2108, 0.5021], ["H", "2a", 0.1889, 0, 0.5813]], "relaxed_in": "r²SCAN", "starting_structure": "a calculated one from the Alexandria database"}, "values": {"is_altermagnet": false, "largest_spin_moment_within_a_sphere_μB": 0.35}, "ground_state": {"method": "r²SCAN", "program": "dft", "energy_above_hull_meV_per_atom": 0, "magnetic_order": "antiferromagnetic"}, "notes_on_the_results": {"notes": ["In the calculated order, spins are opposed in all of the Os–Os pairs at 5.48 Å and in all at 5.85 Å. The real crystal's pattern can be another.", "It isn't an altermagnet, since a translation takes one spin's atoms to the other's, which makes the two spins' bands the same at every k-point. None of the orders that were searched is one.", "The remaining notes are on the crystal's structure and ground state.", "Without a U, the gap in r²SCAN of a compound with moments on an open d shell can be several times too narrow."]}}